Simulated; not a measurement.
{"formula": "Mn2AlSi", "space_group": "Pmmm", "property": "orbital make-up of the electronic states", "method": {"name": "r²SCAN, with Löwdin's projections of the states", "program": "our DFT code", "known_error": "In our tests on 61 crystals, our DFT code and VASP agreed within 0.05 eV on a centre and 1 point on a share nine times in ten, but another choice of orbitals often changes a share by 10 to 60% of itself, and typically moves a centre by 0.1 eV, or by 0.3 for an early metal's d and 0.7 for a metal's p."}, "notes": ["Our DFT code projects the states on free atoms' orbitals, made orthogonal by Löwdin's method, and our own script averages over energy, so counts and shares are approximate.", "A shell's centre is the mean energy of the middle 80% of its filled states, over all its element's atoms, and its marks are the means around their 10% and 90% points. Its count includes its share of the bonds, so a formally empty shell has one too.", "Energies are from the Fermi level, and states are counted down to −12 eV, or −17 for Al 3p and Si 3p. A shell may have gaps between its marks, so its centre is a mean and needn't be a level. Weight in a distant band can pull a mark far out, and the centre too.", "Densities of states are of both spins, and are converged to about 5%, except beside narrow peaks and in dips. Those at the Fermi level are averaged over about 0.1 eV, so beside a steep edge they take in its tail.", "The rest of the states lies in shells that aren't named, such as most elements' outer s, or in no orbital, as between the atoms. Most metals' empty p shells aren't projected on, so their neighbours' counts and shares take in part of that weight.", "The remaining notes are on the crystal's structure and ground state.", "r²SCAN can give a metal moments that are too large, or that the real one lacks, and can choose the wrong order."], "caution": "The crystal's structure or ground state is in some doubt; see the notes after the results.", "values": {"filled_shells": {"Mn 3d": {"electrons_per_atom": 5.9, "centre_eV": -2.72, "lower_mark_eV": -4.9, "upper_mark_eV": -1.0}, "Al 3p": {"electrons_per_atom": 2.4, "centre_eV": -4.5, "lower_mark_eV": -9.2, "upper_mark_eV": -1.5}, "Si 3p": {"electrons_per_atom": 3.1, "centre_eV": -4.66, "lower_mark_eV": -8.6, "upper_mark_eV": -1.4}}, "states_at_the_fermi_level_per_eV_per_atom": 0.38, "mean_states_per_eV_per_atom_in_ranges_from_the_fermi_level": {"−1.5 to 0 eV": 0.5, "−0.3 to 0 eV": 0.3, "0 to 0.3 eV": 0.54, "0 to 1.5 eV": 0.59}, "shares_at_the_fermi_level_percent": {"Mn 3d": 72, "Al 3p": 7, "Si 3p": 6, "the rest": 14}, "states_at_the_fermi_level_per_eV_per_atom_of_its_element": {"Mn 3d": 0.55, "Al 3p": 0.11, "Si 3p": 0.094}}, "structure": {"cell": {"a": 2.687, "b": 3.623, "c": 5.332}, "sites": [["Mn", "2q", 0, 0, 0.2562], ["Al", "1f", 0.5, 0.5, 0], ["Si", "1h", 0.5, 0.5, 0.5]], "relaxed_in": "r²SCAN", "starting_structure": "a calculated one from the Alexandria database"}, "ground_state": {"method": "r²SCAN", "program": "our DFT code", "energy_above_hull_meV_per_atom": 51, "magnetic_order": "antiferromagnetic"}, "notes_on_the_results": {"notes": ["Within 1.5 eV of the Fermi level the density of states, per eV and atom and averaged over about 0.1 eV, is highest (0.80) at −1.15 eV. Within 1.5 eV of the Fermi level it is lowest (0.26) at −0.30 eV.", "The remaining notes are on the crystal's structure and ground state.", "The crystal's relaxation began in space group P4/mmm with 4 atoms in the primitive cell, and didn't keep that symmetry.", "Another structure of this formula, one built by analogy with a form of Fe₂AlSi, in space group P4/nmm, lies 17 meV per atom below the crystal.", "Against the structure on which the magnetic orders were first compared, the lowest one's relaxation strains the crystal by up to 17.1%."]}, "run_times": {"this_property": ["Our DFT code, r²SCAN single point with density of states (8 atoms, 468 k-points, 2,904-point k-mesh for the density of states, spin-polarised): 17 s on 16 vCPUs (AMD EPYC)."]}}